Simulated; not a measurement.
{"material": "TiN(001) on Co-ended CoSi(111) (FeSi structure)", "family": "metal films on silicides and a germanide", "design": {"metal": "TiN(001)", "substrate": "CoSi(111):Co"}, "interface": "TiN(001) on Co-ended CoSi(111) (FeSi structure)", "metal_structure": "rock salt", "model": "A clean film on a clean face, at 0 K. It is strained to a common cell with at least six of its atoms to a layer, and never to a smaller one or a multiple of that, even where the two lattices match, so it usually meets the face at many different sites. The work of adhesion is the work to part them, or twice the metal's surface energy if that is less. The contact angle follows from it by the Young–Dupré equation.", "method": "r²SCAN+rVV10 with PAW at 450 eV, in the DFT code. The learned potential PET-MAD searched for the face's reconstruction and the film's placing, and DFT relaxed the lowest that it found, with the ceramic's lower half held and the film's outer layers rigid. There is no dipole correction. Each material's crystal and surface energy, and an insulator's band edges, were calculated once beforehand, and aren't among this design's timed runs.", "check_against_measurements": {"summary": "No measurement of wetting was found for these crystals, so the values are unchecked. On insulating oxides and halides, the same method's changes were 0.73 J/m² off, against 0.84 for predicting none.", "properties": {}}, "warnings": ["This face's ending names its highest atoms, or an ionic crystal's highest cation, which needn't make up its whole outer plane.", "The film is perfectly ordered, and none of its elements is let gather at a face. Its contact angle is only formal."], "caution": "Some of these results are doubtful; see the notes after them.", "work_of_adhesion_J_per_m2": 2.29, "work_to_part_J_per_m2": 2.29, "work_to_part_before_sides_relax_J_per_m2": 3.1, "work_to_part_by_PET_MAD_J_per_m2": 1.42, "given_back_as_sides_relax_J_per_m2": {"film": 0.56, "ceramic": 0.26}, "contact_angle_degrees": 74, "metal_surface_energy_J_per_m2": 1.78, "ceramic_surface_energy_mean_of_both_faces_J_per_m2": 2.83, "first_layer_above_highest_ceramic_atom_angstrom": 1.72, "first_layer_to_nearest_ceramic_atom": {"N–Co": {"least_angstrom": 1.85, "mean_angstrom": 2.93, "film_atoms": 14, "film_atoms_near_the_least": 4, "near_means_within_angstrom": 0.35}, "N–Si": {"least_angstrom": 1.91, "mean_angstrom": 2.8, "film_atoms": 14, "film_atoms_near_the_least": 2, "near_means_within_angstrom": 0.35}, "Ti–Co": {"least_angstrom": 2.38, "mean_angstrom": 2.75, "film_atoms": 14, "film_atoms_near_the_least": 6, "near_means_within_angstrom": 0.35}, "Ti–Si": {"least_angstrom": 2.62, "mean_angstrom": 2.77, "film_atoms": 14, "film_atoms_near_the_least": 13, "near_means_within_angstrom": 0.35}}, "in_the_top_angstrom_of_a_cell_of_the_bare_face": "1 Co and 3 Si", "area_angstrom2": 132.7, "film_principal_strains": [0.0356, 0.025], "angle_as_laid_between_film_shortest_in_plane_bond_and_face_shortest_repeat_degrees": 15.3, "k_mesh": [4, 1, 1], "crystals": ["CoSi is indexed in P213, with a = 4.376 Å, as DFT relaxed it. It started from the Crystallography Open Database's entry 1010036, which PET-MAD relaxed first."], "structure_relaxed_by_PET_MAD": {"cell_angstrom": [[6.188, 0.0, 0.0], [-0.0, 21.436, 0.0], [0.0, 0.0, 28.841]], "elements": ["Co", "Co", "Co", "Co", "Si", "Si", "Si", "Si", "Si", "Si", "Si", "Si", "Si", "Si", "Si", "Si", "Co", "Co", "Co", "Co", "Co", "Co", "Co", "Co", "Co", "Co", "Co", "Co", "Si", "Si", "Si", "Si", "Co", "Co", "Co", "Co", "Si", "Si", "Si", "Si", "Si", "Si", "Si", "Si", "Si", "Si", "Si", "Si", "Co", "Co", "Co", "Co", "Co", "Co", "Co", "Co", "Co", "Co", "Co", "Co", "Si", "Si", "Si", "Si", "Co", "Co", "Co", "Co", "Si", "Si", "Si", "Si", "Si", "Si", "Si", "Si", "Si", "Si", "Si", "Si", "Co", "Co", "Co", "Co", "Co", "Co", "Co", "Co", "Co", "Co", "Co", "Co", "Si", "Si", "Si", "Si", "Co", "Co", "Co", "Co", "Si", "Si", "Si", "Si", "Si", "Si", "Si", "Si", "Si", "Si", "Si", "Si", "Co", "Co", "Co", "Co", "Co", "Co", "Co", "Co", "Co", "Co", "Co", "Co", "Si", "Si", "Si", "Si", "Ti", "Ti", "Ti", "Ti", "Ti", "Ti", "Ti", "Ti", "Ti", "Ti", "Ti", "Ti", "Ti", "Ti", "N", "N", "N", "N", "N", "N", "N", "N", "N", "N", "N", "N", "N", "N", "Ti", "Ti", "Ti", "Ti", "Ti", "Ti", "Ti", "Ti", "Ti", "Ti", "Ti", "Ti", "Ti", "Ti", "N", "N", "N", "N", "N", "N", "N", "N", "N", "N", "N", "N", "N", "N", "Ti", "Ti", "Ti", "Ti", "Ti", "Ti", "Ti", "Ti", "Ti", "Ti", "Ti", "Ti", "Ti", "Ti", "N", "N", "N", "N", "N", "N", "N", "N", "N", "N", "N", "N", "N", "N", "Ti", "Ti", "Ti", "Ti", "Ti", "Ti", "Ti", "Ti", "Ti", "Ti", "Ti", "Ti", "Ti", "Ti", "N", "N", "N", "N", "N", "N", "N", "N", "N", "N", "N", "N", "N", "N"], "positions_angstrom": [[6.212, 17.688, 15.241], [3.203, 1.684, 15.287], [6.297, 7.238, 15.299], [3.11, 12.758, 15.25], [3.756, 21.12, 14.461], [0.663, 5.12, 14.606], [3.672, 10.557, 15.103], [0.634, 15.712, 14.486], [4.098, 18.259, 14.569], [1.005, 2.174, 14.656], [3.966, 7.504, 15.044], [0.985, 13.061, 14.593], [1.455, 19.397, 14.635], [4.6, 3.355, 14.541], [1.504, 8.765, 14.437], [4.646, 14.16, 14.52], [5.524, 19.936, 13.828], [2.402, 3.878, 13.871], [5.322, 9.298, 14.047], [2.433, 14.69, 13.758], [2.202, 17.364, 13.785], [5.318, 1.277, 13.765], [2.243, 6.674, 13.826], [5.3, 12.049, 13.926], [4.684, 16.2, 13.727], [1.595, 0.077, 13.866], [4.712, 5.53, 13.926], [1.644, 10.926, 13.91], [6.206, 17.85, 12.989], [3.103, 1.78, 13.016], [6.159, 7.18, 13.043], [3.112, 12.52, 13.016], [3.102, 19.635, 12.747], [6.192, 3.579, 12.76], [3.046, 8.932, 12.711], [6.197, 14.27, 12.701], [3.685, 17.524, 12.066], [0.601, 1.454, 12.088], [3.689, 6.836, 12.124], [0.579, 12.144, 12.128], [0.97, 20.195, 12.105], [4.055, 4.156, 12.139], [0.932, 9.544, 12.145], [4.063, 14.833, 12.043], [4.661, 21.203, 12.072], [1.56, 5.141, 12.119], [4.615, 10.494, 12.213], [1.55, 15.857, 12.046], [5.545, 16.445, 11.276], [2.44, 0.37, 11.32], [5.523, 5.745, 11.332], [2.441, 11.108, 11.327], [5.296, 19.132, 11.299], [2.205, 3.066, 11.323], [5.295, 8.443, 11.359], [2.2, 13.765, 11.291], [1.557, 18.008, 11.291], [4.646, 1.931, 11.303], [1.527, 7.278, 11.329], [4.651, 12.617, 11.325], [3.096, 19.653, 10.47], [-0.0, 3.581, 10.481], [3.09, 8.938, 10.476], [0.003, 14.28, 10.453], [0.0, 0.0, 10.261], [3.094, 5.359, 10.261], [-0.0, 10.718, 10.261], [3.094, 16.077, 10.261], [0.584, 19.331, 9.543], [3.678, 3.254, 9.543], [0.584, 8.613, 9.543], [3.678, 13.972, 9.543], [0.979, 16.624, 9.544], [4.073, 0.547, 9.544], [0.979, 5.906, 9.544], [4.073, 11.265, 9.544], [4.626, 17.635, 9.543], [1.531, 1.558, 9.543], [4.626, 6.917, 9.543], [1.531, 12.276, 9.543], [2.424, 18.264, 8.772], [5.518, 2.187, 8.772], [2.424, 7.546, 8.772], [5.518, 12.905, 8.772], [2.23, 20.923, 8.772], [5.324, 4.846, 8.772], [2.23, 10.205, 8.772], [5.324, 15.564, 8.772], [4.63, 19.762, 8.772], [1.536, 3.684, 8.772], [4.63, 9.044, 8.772], [1.536, 14.403, 8.772], [0.0, -0.0, 8.02], [3.095, 5.359, 8.02], [0.0, 10.718, 8.02], [3.095, 16.077, 8.02], [0.0, 17.863, 7.8], [3.094, 1.786, 7.8], [0.0, 7.145, 7.8], [3.094, 12.504, 7.8], [3.645, 21.104, 6.868], [0.551, 5.026, 6.868], [3.645, 10.386, 6.868], [0.551, 15.745, 6.868], [4.078, 18.446, 6.869], [0.984, 2.369, 6.869], [4.078, 7.728, 6.869], [0.984, 13.087, 6.869], [1.56, 19.4, 6.868], [4.654, 3.323, 6.868], [1.56, 8.682, 6.868], [4.654, 14.041, 6.868], [5.581, 20.04, 6.369], [2.487, 3.963, 6.369], [5.581, 9.322, 6.369], [2.487, 14.681, 6.369], [2.189, 17.301, 6.369], [5.283, 1.224, 6.369], [2.189, 6.583, 6.369], [5.283, 11.942, 6.369], [4.607, 16.25, 6.368], [1.513, 0.172, 6.368], [4.607, 5.532, 6.368], [1.513, 10.891, 6.368], [0.001, 17.863, 5.5], [3.095, 1.786, 5.5], [0.001, 7.145, 5.5], [3.095, 12.504, 5.5], [5.016, 36.835, 16.968], [5.054, 33.615, 17.001], [5.094, 30.494, 17.016], [4.978, 27.248, 17.057], [4.984, 24.298, 17.103], [4.986, 21.347, 17.051], [4.894, 39.832, 17.17], [8.147, 36.468, 16.948], [7.973, 33.422, 17.12], [7.997, 30.439, 17.089], [8.077, 27.398, 17.02], [8.054, 24.468, 17.091], [8.018, 21.295, 16.998], [8.13, 39.668, 17.014], [6.549, 35.044, 17.061], [6.525, 31.99, 17.102], [6.529, 28.902, 17.138], [6.518, 25.862, 17.083], [6.491, 22.819, 17.113], [6.46, 19.905, 17.168], [6.506, 38.3, 17.019], [3.406, 35.018, 17.031], [3.458, 31.887, 17.001], [3.461, 28.923, 16.906], [3.405, 25.912, 17.132], [3.409, 22.883, 17.131], [3.428, 19.829, 17.114], [3.432, 38.14, 17.093], [6.539, 38.162, 19.111], [6.517, 35.107, 19.124], [6.5, 31.988, 19.156], [6.516, 28.942, 19.15], [6.521, 25.903, 19.162], [6.528, 22.841, 19.154], [6.537, 19.797, 19.156], [3.406, 38.125, 19.13], [3.441, 35.08, 19.107], [3.453, 31.987, 19.115], [3.45, 28.946, 19.105], [3.412, 25.9, 19.162], [3.398, 22.844, 19.146], [3.381, 19.801, 19.162], [4.987, 36.628, 19.068], [4.973, 33.547, 19.089], [4.976, 30.466, 19.103], [4.971, 27.411, 19.116], [4.968, 24.364, 19.145], [4.954, 21.332, 19.125], [4.966, 39.697, 19.167], [8.069, 36.603, 19.059], [8.079, 33.528, 19.136], [8.083, 30.461, 19.116], [8.074, 27.432, 19.105], [8.058, 24.376, 19.14], [8.062, 21.323, 19.107], [8.066, 39.688, 19.11], [4.973, 36.614, 21.228], [4.973, 33.552, 21.228], [4.973, 30.49, 21.228], [4.973, 27.428, 21.228], [4.973, 24.365, 21.228], [4.973, 21.303, 21.228], [4.973, 39.677, 21.228], [8.068, 36.614, 21.228], [8.068, 33.552, 21.228], [8.068, 30.49, 21.228], [8.068, 27.428, 21.228], [8.068, 24.365, 21.228], [8.068, 21.303, 21.228], [8.068, 39.677, 21.228], [6.52, 35.083, 21.228], [6.52, 32.021, 21.228], [6.52, 28.959, 21.228], [6.52, 25.896, 21.228], [6.52, 22.834, 21.228], [6.52, 19.772, 21.228], [6.52, 38.146, 21.228], [3.426, 35.083, 21.228], [3.426, 32.021, 21.228], [3.426, 28.959, 21.228], [3.426, 25.896, 21.228], [3.426, 22.834, 21.228], [3.426, 19.772, 21.228], [3.426, 38.146, 21.228], [6.52, 38.146, 23.341], [6.52, 35.083, 23.341], [6.52, 32.021, 23.341], [6.52, 28.959, 23.341], [6.52, 25.896, 23.341], [6.52, 22.834, 23.341], [6.52, 19.772, 23.341], [3.426, 38.146, 23.341], [3.426, 35.083, 23.341], [3.426, 32.021, 23.341], [3.426, 28.959, 23.341], [3.426, 25.896, 23.341], [3.426, 22.834, 23.341], [3.426, 19.772, 23.341], [4.973, 36.614, 23.341], [4.973, 33.552, 23.341], [4.973, 30.49, 23.341], [4.973, 27.428, 23.341], [4.973, 24.365, 23.341], [4.973, 21.303, 23.341], [4.973, 39.677, 23.341], [8.068, 36.614, 23.341], [8.068, 33.552, 23.341], [8.068, 30.49, 23.341], [8.068, 27.428, 23.341], [8.068, 24.365, 23.341], [8.068, 21.303, 23.341], [8.068, 39.677, 23.341]]}, "structure_relaxed_by_DFT": {"cell_angstrom": [[6.188, 0.0, 0.0], [-0.0, 21.436, 0.0], [0.0, 0.0, 28.841]], "elements": ["Co", "Co", "Co", "Co", "Si", "Si", "Si", "Si", "Si", "Si", "Si", "Si", "Si", "Si", "Si", "Si", "Co", "Co", "Co", "Co", "Co", "Co", "Co", "Co", "Co", "Co", "Co", "Co", "Si", "Si", "Si", "Si", "Co", "Co", "Co", "Co", "Si", "Si", "Si", "Si", "Si", "Si", "Si", "Si", "Si", "Si", "Si", "Si", "Co", "Co", "Co", "Co", "Co", "Co", "Co", "Co", "Co", "Co", "Co", "Co", "Si", "Si", "Si", "Si", "Co", "Co", "Co", "Co", "Si", "Si", "Si", "Si", "Si", "Si", "Si", "Si", "Si", "Si", "Si", "Si", "Co", "Co", "Co", "Co", "Co", "Co", "Co", "Co", "Co", "Co", "Co", "Co", "Si", "Si", "Si", "Si", "Co", "Co", "Co", "Co", "Si", "Si", "Si", "Si", "Si", "Si", "Si", "Si", "Si", "Si", "Si", "Si", "Co", "Co", "Co", "Co", "Co", "Co", "Co", "Co", "Co", "Co", "Co", "Co", "Si", "Si", "Si", "Si", "Ti", "Ti", "Ti", "Ti", "Ti", "Ti", "Ti", "Ti", "Ti", "Ti", "Ti", "Ti", "Ti", "Ti", "N", "N", "N", "N", "N", "N", "N", "N", "N", "N", "N", "N", "N", "N", "Ti", "Ti", "Ti", "Ti", "Ti", "Ti", "Ti", "Ti", "Ti", "Ti", "Ti", "Ti", "Ti", "Ti", "N", "N", "N", "N", "N", "N", "N", "N", "N", "N", "N", "N", "N", "N", "Ti", "Ti", "Ti", "Ti", "Ti", "Ti", "Ti", "Ti", "Ti", "Ti", "Ti", "Ti", "Ti", "Ti", "N", "N", "N", "N", "N", "N", "N", "N", "N", "N", "N", "N", "N", "N", "Ti", "Ti", "Ti", "Ti", "Ti", "Ti", "Ti", "Ti", "Ti", "Ti", "Ti", "Ti", "Ti", "Ti", "N", "N", "N", "N", "N", "N", "N", "N", "N", "N", "N", "N", "N", "N"], "positions_angstrom": [[6.2, 17.671, 15.223], [3.176, 1.697, 15.287], [6.292, 7.257, 15.301], [3.115, 12.76, 15.245], [3.736, 21.128, 14.459], [0.655, 5.16, 14.54], [3.664, 10.563, 15.054], [0.627, 15.704, 14.475], [4.094, 18.258, 14.54], [1.014, 2.197, 14.599], [3.965, 7.51, 15.01], [1.009, 13.049, 14.532], [1.428, 19.387, 14.61], [4.558, 3.369, 14.513], [1.46, 8.784, 14.41], [4.653, 14.137, 14.491], [5.496, 19.927, 13.853], [2.38, 3.872, 13.868], [5.286, 9.268, 14.048], [2.445, 14.686, 13.775], [2.187, 17.361, 13.799], [5.294, 1.292, 13.795], [2.219, 6.698, 13.831], [5.29, 12.041, 13.948], [4.682, 16.198, 13.75], [1.601, 0.088, 13.875], [4.71, 5.547, 13.94], [1.659, 10.937, 13.91], [6.203, 17.846, 12.976], [3.1, 1.777, 13.003], [6.144, 7.18, 13.033], [3.118, 12.52, 13.005], [3.093, 19.633, 12.76], [6.183, 3.578, 12.771], [3.038, 8.927, 12.714], [6.206, 14.266, 12.703], [3.676, 17.514, 12.066], [0.588, 1.442, 12.091], [3.678, 6.823, 12.121], [0.578, 12.134, 12.119], [0.958, 20.204, 12.112], [4.046, 4.166, 12.131], [0.929, 9.552, 12.12], [4.063, 14.843, 12.039], [4.665, 21.204, 12.078], [1.561, 5.139, 12.101], [4.62, 10.49, 12.211], [1.562, 15.855, 12.044], [5.55, 16.439, 11.271], [2.446, 0.362, 11.316], [5.529, 5.742, 11.326], [2.453, 11.1, 11.326], [5.286, 19.133, 11.304], [2.194, 3.059, 11.32], [5.279, 8.437, 11.357], [2.199, 13.76, 11.285], [1.556, 18.02, 11.287], [4.648, 1.94, 11.304], [1.52, 7.285, 11.325], [4.654, 12.621, 11.322], [3.094, 19.651, 10.48], [-0.002, 3.578, 10.49], [3.09, 8.936, 10.482], [0.002, 14.279, 10.459], [0.0, 0.0, 10.261], [3.094, 5.359, 10.261], [0.0, 10.718, 10.261], [3.094, 16.077, 10.261], [0.584, 19.331, 9.543], [3.678, 3.254, 9.543], [0.584, 8.613, 9.543], [3.678, 13.972, 9.543], [0.979, 16.624, 9.544], [4.073, 0.547, 9.544], [0.979, 5.906, 9.544], [4.073, 11.265, 9.544], [4.626, 17.635, 9.543], [1.531, 1.558, 9.543], [4.626, 6.917, 9.543], [1.531, 12.276, 9.543], [2.424, 18.264, 8.772], [5.518, 2.187, 8.772], [2.424, 7.546, 8.772], [5.518, 12.905, 8.772], [2.23, 20.923, 8.772], [5.324, 4.846, 8.772], [2.23, 10.205, 8.772], [5.324, 15.564, 8.772], [4.63, 19.762, 8.772], [1.536, 3.684, 8.772], [4.63, 9.044, 8.772], [1.536, 14.403, 8.772], [0.0, -0.0, 8.02], [3.095, 5.359, 8.02], [0.0, 10.718, 8.02], [3.095, 16.077, 8.02], [0.0, 17.863, 7.8], [3.094, 1.786, 7.8], [0.0, 7.145, 7.8], [3.094, 12.504, 7.8], [3.645, 21.104, 6.868], [0.551, 5.026, 6.868], [3.645, 10.386, 6.868], [0.551, 15.745, 6.868], [4.078, 18.446, 6.869], [0.984, 2.369, 6.869], [4.078, 7.728, 6.869], [0.984, 13.087, 6.869], [1.56, 19.4, 6.868], [4.654, 3.323, 6.868], [1.56, 8.682, 6.868], [4.654, 14.041, 6.868], [5.581, 20.04, 6.369], [2.487, 3.963, 6.369], [5.581, 9.322, 6.369], [2.487, 14.681, 6.369], [2.189, 17.301, 6.369], [5.283, 1.224, 6.369], [2.189, 6.583, 6.369], [5.283, 11.942, 6.369], [4.607, 16.25, 6.368], [1.513, 0.172, 6.368], [4.607, 5.532, 6.368], [1.513, 10.891, 6.368], [0.001, 17.863, 5.5], [3.095, 1.786, 5.5], [0.001, 7.145, 5.5], [3.095, 12.504, 5.5], [5.038, 36.819, 16.926], [5.046, 33.612, 16.956], [5.082, 30.508, 16.972], [4.971, 27.228, 16.989], [5.004, 24.295, 17.041], [4.978, 21.343, 16.972], [4.906, 39.845, 17.108], [8.138, 36.491, 16.921], [7.95, 33.447, 17.049], [7.957, 30.463, 17.025], [8.059, 27.376, 16.936], [8.048, 24.46, 17.047], [8.022, 21.259, 16.928], [8.124, 39.671, 16.967], [6.53, 35.067, 17.051], [6.508, 31.989, 17.074], [6.524, 28.904, 17.122], [6.511, 25.855, 17.065], [6.481, 22.813, 17.082], [6.457, 19.89, 17.147], [6.503, 38.284, 17.002], [3.395, 35.024, 17.009], [3.447, 31.889, 16.966], [3.445, 28.926, 16.851], [3.399, 25.901, 17.116], [3.411, 22.879, 17.112], [3.42, 19.828, 17.069], [3.427, 38.142, 17.073], [6.547, 38.153, 19.06], [6.503, 35.135, 19.077], [6.494, 31.976, 19.129], [6.514, 28.939, 19.093], [6.516, 25.906, 19.113], [6.529, 22.822, 19.106], [6.53, 19.801, 19.11], [3.415, 38.098, 19.092], [3.441, 35.084, 19.055], [3.451, 31.984, 19.058], [3.452, 28.951, 19.046], [3.417, 25.881, 19.13], [3.407, 22.827, 19.078], [3.381, 19.819, 19.105], [4.982, 36.626, 19.028], [4.974, 33.549, 19.044], [4.971, 30.471, 19.057], [4.966, 27.407, 19.058], [4.973, 24.362, 19.094], [4.954, 21.321, 19.071], [4.968, 39.695, 19.113], [8.069, 36.61, 19.022], [8.071, 33.535, 19.079], [8.084, 30.466, 19.064], [8.077, 27.422, 19.046], [8.056, 24.368, 19.093], [8.055, 21.317, 19.052], [8.066, 39.687, 19.067], [4.972, 36.612, 21.181], [4.972, 33.55, 21.181], [4.972, 30.487, 21.181], [4.972, 27.425, 21.181], [4.972, 24.363, 21.181], [4.972, 21.3, 21.181], [4.972, 39.674, 21.181], [8.066, 36.612, 21.181], [8.066, 33.55, 21.181], [8.066, 30.487, 21.181], [8.066, 27.425, 21.181], [8.066, 24.363, 21.181], [8.066, 21.3, 21.181], [8.066, 39.674, 21.181], [6.519, 35.081, 21.181], [6.519, 32.018, 21.181], [6.519, 28.956, 21.181], [6.519, 25.894, 21.181], [6.519, 22.831, 21.181], [6.519, 19.769, 21.181], [6.519, 38.143, 21.181], [3.425, 35.081, 21.181], [3.425, 32.018, 21.181], [3.425, 28.956, 21.181], [3.425, 25.894, 21.181], [3.425, 22.831, 21.181], [3.425, 19.769, 21.181], [3.425, 38.143, 21.181], [6.519, 38.143, 23.294], [6.519, 35.081, 23.294], [6.519, 32.018, 23.294], [6.519, 28.956, 23.294], [6.519, 25.894, 23.294], [6.519, 22.831, 23.294], [6.519, 19.769, 23.294], [3.425, 38.143, 23.294], [3.425, 35.081, 23.294], [3.425, 32.018, 23.294], [3.425, 28.956, 23.294], [3.425, 25.894, 23.294], [3.425, 22.831, 23.294], [3.425, 19.769, 23.294], [4.972, 36.612, 23.294], [4.972, 33.55, 23.294], [4.972, 30.487, 23.294], [4.972, 27.425, 23.294], [4.972, 24.363, 23.294], [4.972, 21.3, 23.294], [4.972, 39.674, 23.294], [8.066, 36.612, 23.294], [8.066, 33.55, 23.294], [8.066, 30.487, 23.294], [8.066, 27.425, 23.294], [8.066, 24.363, 23.294], [8.066, 21.3, 23.294], [8.066, 39.674, 23.294]]}, "notes_on_the_results": {"known_limit": "The work to part is the strained film's, while the metal's surface energy is the unstrained one. The contact angle, the cap on the work of adhesion and any interface energy therefore mix the two, and may be biased where the strain changes the film's area by over 5%, as it does in this cell. The size of that bias wasn't calculated. "}, "run_times": ["search of a film's placings with PET-MAD (240 atoms): 178 s on 16 vCPUs (AMD EPYC).", "r²SCAN+rVV10 relaxation of a slab, 5 runs (112 to 240 atoms): 98 to 566 s each on 16 vCPUs (AMD EPYC)."]}